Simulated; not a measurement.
{"formula": "TmHfF7", "space_group": "P2_1", "property": "refractive index and optical absorption", "method": {"name": "r²SCAN by independent particles, moved to HSE06's gap, without excitons, local fields, phonons or spin–orbit coupling", "program": "our DFT code", "known_error": "We have no test with 4f electrons held in the core, and in our tests on 54 other crystals with direct gaps over 1.2 eV, it missed the refractive index measured below the gap by 3% on average."}, "notes": ["The 4f electrons of Tm are held in the core, so every transition from or to them is missing, and the real crystal can absorb light below these onsets.", "The onsets rest on HSE06's gap, which is too narrow in such halides, and leave out excitons, which lower a real edge and so take back part of that error. In our tests on five, that gap lay from 1.5 eV under the measured edge of absorption to 0.3 above it.", "The remaining notes are on the crystal's structure and ground state.", "Tm is calculated as trivalent, with its 4f electrons held in the core, so their moment and levels are left out. Its PAW file is pslibrary's, regenerated with an added f projector that was set by agreement with VASP.", "Tm's empty 4f level may really lie below the conduction band, and narrow the gap.", "The gap in r²SCAN is usually too narrow, unless a real 4f level lies inside it.", "The ground state's values with spin–orbit coupling are our DFT code's without it, plus the changes that VASP finds in r²SCAN, since our DFT code can't add it with our PAW files that hold 4f electrons in the core."], "caution": "Some of these results are doubtful; see the notes after them.", "structure": {"cell": {"a": 5.931, "b": 5.696, "c": 8.101, "beta": 103.18}, "sites": [["Tm", "2a", 0.151, 0, 0.187], ["Hf", "2a", 0.3172, 0.9939, 0.7264], ["F", "2a", 0.0296, 0.284, 0.0141], ["F", "2a", 0.07, 0.2378, 0.7077], ["F", "2a", 0.0975, 0.7221, 0.7091], ["F", "2a", 0.2673, -0.0016, 0.4745], ["F", "2a", 0.3646, 0.9934, 0.9783], ["F", "2a", 0.4321, 0.2546, 0.2629], ["F", "2a", 0.4271, 0.7318, 0.2541]], "relaxed_in": "r²SCAN", "starting_structure": "a calculated one from the Materials Project"}, "values": {"refractive_index_at_long_wavelengths": 1.47, "electronic_permittivity": 2.17, "refractive_index_at_589_nm": 1.48, "refractive_index_at_589_nm_by_polarisation": {"along a": 1.47, "along b": 1.48, "perpendicular to the ab plane": 1.49}, "birefringence_at_long_wavelengths": 0.013, "birefringence_at_589_nm": 0.014, "abbe_number": 96, "onset_of_direct_absorption_at_1_per_μm_eV": 9.5, "onset_above_band_gap_eV": 0.32, "onset_of_direct_absorption_at_10_per_μm_eV": 9.61, "direct_absorption_at_589_nm_per_μm": 0, "efficiency_of_an_ideal_solar_cell_0.5_μm_thick_by_direct_absorption_percent": 0.0}, "ground_state": {"method": "r²SCAN", "program": "our DFT code", "energy_above_hull_meV_per_atom": 12, "magnetic_order_without_4f_moments": "none"}, "notes_on_the_results": {"notes": ["Every transition is moved up by 1.59 eV, which makes the least direct gap 9.20 eV, as in HSE06. That is also its band gap, to within 0.02 eV.", "The transition across r²SCAN's least direct gap, at Γ, is forbidden or nearly so: its Kane energy 2|p|²/m is under 0.01 eV. The first transition at that point whose mean Kane energy is 1 eV or more lies 1.02 eV higher.", "Direct absorption that is under 1 per μm, but can still matter in a thick piece, begins at the least direct gap of 9.20 eV.", "Some polarisation reaches 1 per μm at 9.48 eV, and at 9.82 eV all of them do, a spread of 0.33 eV. The first polarisation lies at 26° from c and the last at 35° from a, 86° apart.", "Up to 16 eV, the mean ε₂, smoothed by 0.1 eV, has peaks of 0.46 at 9.7 eV, 3.3 at 10.7 eV and 3.1 at 14.1 eV.", "Spin–orbit coupling, which is left out, narrows the least direct gap by an estimated 0.08 eV, and may move the onsets by as much."]}, "run_times": {"this_property": ["Our DFT code, HSE06 single point with band energies (18 atoms, 24 k-points, bands at 5 k-points): 2.7 min on 16 vCPUs (Intel Xeon).", "Our DFT code, r²SCAN single point with independent-particle optics (18 atoms, 60 k-points, 30-point k-mesh for the optics, 175 bands, k·p interpolation between the k-points): 2.3 min on 4 vCPUs (Intel Xeon).", "Our DFT code, r²SCAN single point with independent-particle optics (18 atoms, 60 k-points, 1 k-point for the optics, 66 empty bands): 87 s on 4 vCPUs (Intel Xeon).", "Together these used 59 vCPU-minutes."]}}